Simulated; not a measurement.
{"material": "Cmcm ScGe(010) on Fm-3m Pd(100)", "family": "joints between two conductors", "design": {"substrate": "Pd", "film": "ScGe", "fit": 1}, "method": "One abrupt interface between two stoichiometric slabs in vacuum, at 0 K, with the film strained to the substrate. Indices are on the axes of each space group's standard setting. Each crystal was relaxed beforehand in r²SCAN+rVV10 in VASP. The learned potential PET-MAD ranked its faces and endings, and with D3 chose the arrangement, and but for magnetic metals and some other magnets set the film's thinning and inner displacements and each slab's far face, which DFT holds as they are. r²SCAN+rVV10 in our DFT code (PAW, 480 eV, dipole correction) relaxed up to 6 Å on each side of the interface, and the same atoms of each slab alone, for up to three pairs of endings. The values are those of the pair with the highest work of separation less the cost of its two cuts, which is the potential's less what the bare slabs gain in DFT.", "check_against_measurements": {"summary": "The works were compared with published values for 30 pairs. The 6 pairs of solid elements, whose values rest on estimated surface energies, were 0.27 J/m² off (root mean square), but the 24 of a metal on a carbide, nitride or boride, mostly measured as liquid drops and then raised by 28% (the median by which the solid metals' calculated surface energies exceed their liquids' measured surface tensions), were 1.3 J/m² too high on average, and their differences hardly beat predicting none (1.15 against 1.26 J/m²). The work functions of 41 faces, nearly all of elements, were 0.31 eV off, and 0.11 eV too low on average. Works between other compounds, and the distance, are unchecked. About a fifth of the library was added after this comparison: most of its magnets, ordered alloys and semimetals, every crystal of over 24 atoms, and those with Pr, Nd or a noble gas.", "properties": {"work of separation": {"bar": "missed, with an error in a change of 1.18 J/m², against a bar of 0.45 and 1.44 for predicting no change", "least_change_taken_as_resolved": "1.45 J/m²"}, "contact potential": {"bar": "missed, with an error in a change of 0.41 eV, against a bar of 0.30 and 0.82 for predicting no change", "least_change_taken_as_resolved": "0.45 eV"}}}, "warnings": ["Nothing tests how far the two crystals would react in time, or whether this interface could be grown. Other faces, endings or oxygen contents can give very different values."], "substrate": {"formula": "Pd", "space_group": "Fm-3m", "lattice_lengths_A": [3.897, 3.897, 3.897], "face": "(100)", "cells_in_the_ending": 1, "outer_planes_before_relaxing": "Pd, Pd at 1.9 Å", "bare_work_function_eV": 5.19}, "film": {"formula": "ScGe", "space_group": "Cmcm", "lattice_lengths_A": [4.009, 10.064, 3.758], "face": "(010)", "cells_in_the_ending": 1, "outer_planes_before_relaxing": "Sc, Ge at 0.5 Å, Ge at 2.3 Å, Sc at 2.7 Å", "on_the_relaxed_bare_face": "each element's outermost atom lies at a depth of 0.0 Å for Sc and 0.2 Å for Ge", "note": "The lattice lengths are the unstrained crystal's, and the bare levels the strained film's.", "bare_work_function_eV": 3.01}, "fit": "1 cell of ScGe(010) on 2 of Pd(100), with [100] along [001], in 15.2 Å² and 24 atoms; the film is strained by +3.7% and −2.8% in the plane and +0.3% along its normal", "values": {"work_of_separation_J_per_m2": 3.99, "shortest_distance_across_A": 2.69, "contact_potential_eV": -2.18}, "standard_errors": {}, "definitions": {"work_of_separation_J_per_m2": "The energy to part the interface into two relaxed slabs, with the film still strained.", "shortest_distance_across_A": "The shortest distance between an atom of the substrate and one of the film.", "contact_potential_eV": "The film's work function less the substrate's, on the bare faces that join."}, "search": ["the learned potential PET-MAD, with D3's dispersion, relaxed 32 placings, and has a work of separation of 4.42 J/m² for this one", "ScGe ends, before relaxing and in one cell of its face, in Sc, Ge at 0.5 Å, Ge at 2.3 Å, Sc at 2.7 Å"], "other_endings": [], "bonding": "shortest distance across 2.69 Å (Ge–Pd, the film's atom first); contacts within 1.17 times their covalent radii and 0.7 Å of both atoms' shortest: Ge–Pd 26.3 per nm² at 2.69–2.72 Å, Sc–Pd 26.3 per nm² at 2.70–2.73 Å", "structure": {"cell_A": [[2.756, 2.756, 0.0], [-2.756, 2.756, 0.0], [0.0, 0.0, 38.4]], "symbols": "Pd Pd Pd Pd Pd Pd Pd Pd Pd Pd Pd Pd Sc Ge Ge Sc Sc Ge Ge Sc Sc Ge Ge Sc", "substrate_atoms": 12, "positions_from_the_learned_potential_A": [[-1.38, 4.13, 7.13], [-2.75, 2.76, 9.05], [-1.38, 4.13, 10.98], [0.0, 0.0, 12.91], [-1.38, 4.13, 14.85], [-2.75, 2.75, 16.87], [-1.38, 1.38, 7.13], [0.0, 2.76, 9.05], [-1.38, 1.38, 10.98], [0.0, 2.76, 12.91], [-1.38, 1.38, 14.87], [0.0, 2.76, 16.85], [-0.0, 2.76, 31.27], [2.75, 2.76, 31.04], [1.37, 4.13, 29.12], [1.37, 1.38, 28.65], [1.37, 4.13, 26.39], [1.37, 1.38, 25.9], [-0.0, 2.75, 24.1], [2.75, 2.75, 23.61], [-0.0, 2.76, 21.33], [2.75, 2.76, 20.89], [-1.38, 1.38, 18.71], [1.38, 1.38, 18.74]], "relaxed_positions_A": [[-1.38, 4.13, 7.13], [-2.75, 2.76, 9.05], [-1.38, 4.13, 10.98], [0.0, 0.0, 12.91], [-1.38, 4.13, 14.83], [-2.76, 2.76, 16.9], [-1.38, 1.38, 7.13], [0.0, 2.76, 9.05], [-1.38, 1.38, 10.98], [0.0, 2.76, 12.92], [-1.38, 1.38, 14.89], [0.0, 2.76, 16.85], [-0.0, 2.76, 31.29], [2.76, 2.76, 31.06], [1.37, 4.13, 29.14], [1.38, 1.38, 28.67], [1.37, 4.13, 26.41], [1.37, 1.38, 25.92], [-0.0, 2.76, 24.11], [2.75, 2.76, 23.63], [-0.0, 2.75, 21.35], [2.75, 2.75, 20.89], [-1.38, 1.38, 18.76], [1.38, 1.38, 18.77]], "largest_force_eV_per_A": 0.023}, "run_times": ["structure search with the learned potential PET-MAD and D3 (24 atoms): 52 s on 16 vCPUs (AMD EPYC).", "r²SCAN+rVV10 relaxation of a slab in our DFT code, 3 runs (12 to 24 atoms): 17 to 38 s each on 16 vCPUs (AMD EPYC, Intel Xeon).", "r²SCAN+rVV10 single point of a slab in our DFT code, 3 runs (12 to 24 atoms): 10 to 31 s each on 16 vCPUs (AMD EPYC, Intel Xeon)."]}